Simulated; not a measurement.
{"material": "amorphous Mg₀.₅Si₀.₅O₁.₂₉N₀.₁₄ on monolayer WS₂", "family": "amorphous insulators on monolayer channels", "design": {"channel": "WS2", "host": "Si", "guest": "Mg", "share": 0.5, "nitrogen": 0.1}, "what": "one cell of amorphous Mg₀.₅Si₀.₅O₁.₂₉N₀.₁₄", "formula": "Mg26N8O66Si26", "method": "Quenched from the melt with the learned potential PET-MAD, which also gave the vibrations, and relaxed with its cell in r²SCAN (our DFT code). The gap with vibrations is from one snapshot, so its difference from the gap at rest is noisy. A gap is at Γ. It passes over one filled level for every 20 anions, and up to as many empty ones that are spread over fewer than ten atoms. The optical permittivity is from r²SCAN in VASP.", "check_against_measurements": {"summary": "This method failed its check, against 20 barriers for holes by photoemission on MoS₂ and WS₂ of one or more layers. A change of insulator was 1.31 eV off (root mean square), where 0.5 was allowed and predicting no change gives 1.28. The values were 1.0 eV off, and the worst, one each of TiO₂ and ZnO, 2.5 eV. Three changes of channel on silica were 0.95 eV off, against 0.57. Six conduction edges by internal photoemission were from 0.4 eV too low to 1.4 eV too high. These figures are from before hydrogen was tethered to the anions in the melt. The channel's gap, which the barrier for electrons subtracts, is unchecked, as are the density, the permittivity and the bonds.", "properties": {}}, "caveats": ["By our own rule, a cell is partly crystallised if its cations' strongest Bragg peak is over half a perfect crystal's. Glassy ones have 0.15 to 0.4 of it, and some lie between.", "The hybrid's gaps of these glasses can miss those of real films by about 2 eV either way. Silica's is 9.9 eV against a measured 8.9 (Afanas'ev and Stesmans, 2000)."], "quench_ps": 15.0, "partly_crystallised": false, "density_g_cm3": 2.626, "optical_permittivity_zz": 2.567, "gap_ev": {"r2scan": 4.171, "hse06": 5.123, "dielectric_dependent_pbe0": 7.121, "dielectric_dependent_pbe0_with_vibrations": 6.915}, "cations": {"Mg": {"anions_around": 4.269, "median_bond_angstrom": 2.028}, "Si": {"anions_around": 4.0, "median_bond_angstrom": 1.637}}, "largest_force_left_ev_angstrom": 0.046, "structure_from_learned_potential": {"lattice_angstrom": [[11.7, 0.0, 0.0], [0.0, 11.7, 0.0], [0.0, 0.0, 11.7]], "sites_fractional": [["O", 0.1651, 0.0521, 0.2041], ["Si", 0.3984, 0.3494, 0.9276], ["O", 0.9591, 0.2584, 0.1684], ["Mg", 0.0418, 0.4759, 0.4071], ["O", 0.1069, 0.297, 0.7053], ["O", 0.2833, 0.9869, 0.4823], ["O", 0.5651, 0.8894, 0.9878], ["O", 0.2426, 0.8693, 0.0854], ["Mg", 0.2, 0.5062, 0.9774], ["Mg", 0.9603, 0.0057, 0.5433], ["O", 0.2224, 0.4804, 0.3797], ["O", 0.5533, 0.4968, 0.1359], ["N", 1.0, 0.5006, 0.7855], ["O", 0.4291, 0.5729, 0.5236], ["Si", 0.7078, 0.9338, 0.6455], ["O", 0.121, 0.8757, 0.8417], ["Si", 0.5513, 0.7544, 0.0216], ["N", 0.9208, 0.2293, 0.886], ["Mg", 0.1102, 0.209, 0.3849], ["Mg", 0.7046, 0.9577, 0.9385], ["Mg", 0.7926, 0.24, 0.1863], ["Si", 0.4242, 0.4487, 0.1401], ["Si", 0.4864, 0.6513, 0.4253], ["Si", 0.9706, 0.6307, 0.7326], ["Mg", 0.4994, 0.87, 0.2537], ["Mg", 0.9764, 0.8549, 0.7313], ["O", 0.844, 0.9227, 0.6445], ["Mg", 0.6607, 0.5368, 0.2628], ["Si", 0.1528, 0.9975, 0.7798], ["Mg", 0.9653, 0.1901, 0.721], ["O", 0.6976, 0.3749, 0.2712], ["O", 0.1588, 0.3283, 0.2416], ["O", 0.5268, 0.5532, 0.714], ["N", 0.1016, 0.8544, 0.3046], ["Mg", 0.5708, 0.094, 0.7686], ["O", 0.8882, 0.5408, 0.0242], ["O", 0.4136, 0.2209, 0.8701], ["O", 0.7425, 0.3013, 0.0233], ["O", 0.9359, 0.9923, 0.2182], ["Mg", 0.217, 0.7162, 0.8123], ["Si", 0.914, 0.5776, 0.1538], ["O", 0.1922, 0.6547, 0.2438], ["O", 0.3913, 0.3966, 0.265], ["O", 0.8157, 0.1036, 0.0618], ["Mg", 0.7934, 0.6519, 0.9312], ["Mg", 0.6444, 0.4311, 0.0093], ["Si", 0.266, 0.6124, 0.3555], ["Si", 0.0716, 0.7234, 0.273], ["O", 0.8023, 0.6167, 0.2213], ["Si", 0.8889, 0.2866, 0.5181], ["O", 0.0893, 0.4834, 0.5691], ["O", 0.305, 0.6057, 0.7083], ["O", 0.6551, 0.9082, 0.7735], ["O", 0.0181, 0.9977, 0.0106], ["O", 0.0136, 0.6537, 0.3888], ["O", 0.8229, 0.8864, 0.0489], ["O", 0.9879, 0.3173, 0.4247], ["O", 0.3269, 0.5321, 0.0904], ["O", 0.6817, 0.5418, 0.8833], ["Si", 0.2781, 0.9907, 0.1383], ["O", 0.0215, 0.8374, 0.5339], ["Si", 0.5501, 0.5684, 0.849], ["Mg", 0.1055, 0.8314, 0.0002], ["Si", 0.0355, 0.4123, 0.6756], ["O", 0.7652, 0.3339, 0.481], ["O", 0.4159, 0.3303, 0.063], ["O", 0.9122, 0.3562, 0.6369], ["O", 0.9924, 0.699, 0.1593], ["Mg", 0.7624, 0.7804, 0.1702], ["O", 0.3694, 0.1438, 0.6325], ["O", 0.3728, 0.391, 0.6449], ["O", 0.1856, 0.6759, 0.968], ["O", 0.5023, 0.4387, 0.8994], ["O", 0.6797, 0.7071, 0.0468], ["O", 0.9922, 0.48, 0.2238], ["Si", 0.9435, 0.7291, 0.4935], ["O", 0.0897, 0.7014, 0.7057], ["N", 0.2851, 0.2421, 0.4058], ["O", 0.5595, 0.2603, 0.4449], ["Mg", 0.1828, 0.6132, 0.5979], ["Mg", 0.9462, 0.4066, 0.9241], ["O", 0.4671, 0.7544, 0.133], ["O", 0.0366, 0.0285, 0.7082], ["Mg", 0.2673, 0.2774, 0.7417], ["O", 0.0511, 0.055, 0.4005], ["O", 0.3986, 0.6197, 0.3191], ["N", 0.6251, 0.6411, 0.4009], ["O", 0.2783, 0.3916, 0.8791], ["Si", 0.7954, 0.1954, 0.9478], ["Mg", 0.0624, 0.156, 0.9607], ["Mg", 0.178, 0.8582, 0.4615], ["O", 0.6546, 0.0627, 0.6206], ["Si", 0.9021, 0.9943, 0.0839], ["Mg", 0.5025, 0.8595, 0.8272], ["Mg", 0.3578, 0.0825, 0.3656], ["Mg", 0.4114, 0.2766, 0.5259], ["O", 0.453, 0.7916, 0.4315], ["O", 0.246, 0.9465, 0.6893], ["N", 0.4935, 0.6923, 0.8996], ["Si", 0.5133, 0.8953, 0.5044], ["Mg", 0.3066, 0.7029, 0.0922], ["O", 0.4314, 0.0125, 0.8384], ["O", 0.376, 0.9819, 0.2344], ["Si", 0.2738, 0.3556, 0.3224], ["O", 0.4473, 0.9228, 0.624], ["N", 0.6485, 0.8517, 0.5329], ["O", 0.8318, 0.7685, 0.424], ["Si", 0.3361, 0.0122, 0.6079], ["O", 0.508, 0.0042, 0.4185], ["Mg", 0.6364, 0.1008, 0.4591], ["Si", 0.0617, 0.9874, 0.2797], ["O", 0.6661, 0.8413, 0.2946], ["O", 0.8974, 0.1569, 0.5627], ["Si", 0.3436, 0.0971, 0.9038], ["Si", 0.0467, 0.3607, 0.1619], ["O", 0.6984, 0.1214, 0.8783], ["O", 0.3277, 0.0788, 0.0408], ["Si", 0.6789, 0.293, 0.3793], ["Si", 0.6929, 0.7702, 0.4142], ["Si", 0.4057, 0.5259, 0.6533], ["O", 0.8986, 0.7181, 0.8148], ["N", 0.2064, 0.111, 0.8524], ["O", 0.7248, 0.1686, 0.3319], ["O", 0.2308, 0.6933, 0.4613], ["O", 0.0834, 0.3931, 0.033], ["O", 0.9127, 0.6445, 0.5992]]}, "structure_after_r2scan": {"lattice_angstrom": [[11.655, 0.083, 0.285], [0.083, 11.444, -0.069], [0.285, -0.069, 12.006]], "sites_fractional": [["O", 0.1623, 0.0527, 0.2007], ["Si", 0.4121, 0.3397, 0.9238], ["O", 0.9633, 0.2494, 0.1668], ["Mg", 0.0465, 0.4786, 0.4201], ["O", 0.1024, 0.2994, 0.7101], ["O", 0.2701, 0.9973, 0.4699], ["O", 0.5725, 0.8846, 0.9879], ["O", 0.2488, 0.8632, 0.0925], ["Mg", 0.2116, 0.4976, 0.9842], ["Mg", 0.9297, 0.0066, 0.5106], ["O", 0.2203, 0.4789, 0.3757], ["O", 0.5599, 0.4875, 0.1359], ["N", 0.9992, 0.5115, 0.785], ["O", 0.4306, 0.5811, 0.5316], ["Si", 0.6911, 0.9368, 0.6396], ["O", 0.177, 0.8754, 0.8559], ["Si", 0.5557, 0.7485, 0.026], ["N", 0.9209, 0.2364, 0.893], ["Mg", 0.1084, 0.2066, 0.3845], ["Mg", 0.7127, 0.9487, 0.9301], ["Mg", 0.7937, 0.2365, 0.1916], ["Si", 0.4306, 0.4396, 0.1358], ["Si", 0.4856, 0.6506, 0.4265], ["Si", 0.9692, 0.6418, 0.7306], ["Mg", 0.4977, 0.8684, 0.2558], ["Mg", 0.958, 0.867, 0.7106], ["O", 0.8286, 0.9321, 0.6273], ["Mg", 0.6622, 0.5352, 0.2598], ["Si", 0.1524, 0.9964, 0.7928], ["Mg", 0.9668, 0.1836, 0.7337], ["O", 0.7098, 0.3753, 0.2838], ["O", 0.1607, 0.3248, 0.2371], ["O", 0.5279, 0.5548, 0.7179], ["N", 0.1001, 0.8553, 0.3074], ["Mg", 0.5698, 0.0945, 0.7849], ["O", 0.8975, 0.5455, 0.0239], ["O", 0.4305, 0.2073, 0.8684], ["O", 0.7364, 0.2961, 0.0363], ["O", 0.9338, 0.9759, 0.208], ["Mg", 0.2121, 0.7111, 0.8177], ["Si", 0.9199, 0.5787, 0.1519], ["O", 0.1988, 0.6535, 0.2457], ["O", 0.3918, 0.3867, 0.2561], ["O", 0.8202, 0.0996, 0.0632], ["Mg", 0.8009, 0.6523, 0.9301], ["Mg", 0.6535, 0.434, 0.0046], ["Si", 0.267, 0.6119, 0.3548], ["Si", 0.0742, 0.7219, 0.2732], ["O", 0.8044, 0.6187, 0.2188], ["Si", 0.8919, 0.2906, 0.5286], ["O", 0.0983, 0.4876, 0.5743], ["O", 0.3049, 0.612, 0.7121], ["O", 0.6478, 0.9055, 0.768], ["O", 0.0276, 0.9941, 0.009], ["O", 0.0124, 0.6524, 0.3882], ["O", 0.8288, 0.8781, 0.0384], ["O", 0.9885, 0.3215, 0.4307], ["O", 0.3346, 0.5265, 0.0903], ["O", 0.6916, 0.5413, 0.876], ["Si", 0.2804, 0.9904, 0.1373], ["O", 0.0123, 0.8456, 0.5295], ["Si", 0.5579, 0.5632, 0.848], ["Mg", 0.1197, 0.8326, 0.0028], ["Si", 0.0351, 0.4182, 0.6776], ["O", 0.7649, 0.3265, 0.4936], ["O", 0.4252, 0.3216, 0.0557], ["O", 0.9108, 0.3719, 0.6374], ["O", 0.0005, 0.6987, 0.1624], ["Mg", 0.7625, 0.7811, 0.1661], ["O", 0.3474, 0.1545, 0.6251], ["O", 0.3727, 0.3949, 0.6467], ["O", 0.1889, 0.6675, 0.9722], ["O", 0.5175, 0.4285, 0.8948], ["O", 0.6832, 0.6985, 0.0498], ["O", 0.9939, 0.4773, 0.216], ["Si", 0.9399, 0.7317, 0.4914], ["O", 0.0874, 0.7177, 0.7065], ["N", 0.2807, 0.243, 0.4025], ["O", 0.5579, 0.2696, 0.4481], ["Mg", 0.1892, 0.6225, 0.6016], ["Mg", 0.9584, 0.4108, 0.9232], ["O", 0.4698, 0.7516, 0.137], ["O", 0.0175, 0.0164, 0.7645], ["Mg", 0.2647, 0.2756, 0.7413], ["O", 0.0275, 0.062, 0.384], ["O", 0.403, 0.6091, 0.3261], ["N", 0.6253, 0.6401, 0.3995], ["O", 0.2923, 0.3847, 0.88], ["Si", 0.797, 0.1944, 0.9554], ["Mg", 0.0629, 0.1641, 0.9658], ["Mg", 0.1715, 0.8631, 0.458], ["O", 0.6358, 0.0691, 0.6255], ["Si", 0.9064, 0.9866, 0.0772], ["Mg", 0.5026, 0.849, 0.8401], ["Mg", 0.3568, 0.0867, 0.3578], ["Mg", 0.401, 0.2835, 0.5215], ["O", 0.448, 0.7941, 0.4234], ["O", 0.2081, 0.9689, 0.6675], ["N", 0.4972, 0.6835, 0.9112], ["Si", 0.4991, 0.9004, 0.499], ["Mg", 0.3138, 0.6992, 0.0872], ["O", 0.4255, 0.9981, 0.8359], ["O", 0.3783, 0.9868, 0.2277], ["Si", 0.2718, 0.3522, 0.3159], ["O", 0.4207, 0.9283, 0.6106], ["N", 0.635, 0.8579, 0.5277], ["O", 0.8279, 0.7714, 0.4279], ["Si", 0.3127, 0.023, 0.5948], ["O", 0.5006, 0.0107, 0.4149], ["Mg", 0.6235, 0.1058, 0.4659], ["Si", 0.0555, 0.986, 0.2711], ["O", 0.6669, 0.8423, 0.2944], ["O", 0.9118, 0.1604, 0.5762], ["Si", 0.3418, 0.0909, 0.9019], ["Si", 0.0505, 0.3539, 0.1598], ["O", 0.7056, 0.1166, 0.8844], ["O", 0.3253, 0.076, 0.0363], ["Si", 0.6851, 0.2942, 0.3897], ["Si", 0.6894, 0.7719, 0.4115], ["Si", 0.4089, 0.5302, 0.6578], ["O", 0.8891, 0.7323, 0.8081], ["N", 0.2092, 0.1182, 0.853], ["O", 0.7296, 0.1639, 0.3437], ["O", 0.2277, 0.6949, 0.4596], ["O", 0.0916, 0.3792, 0.0309], ["O", 0.9153, 0.6507, 0.5997]]}, "run_times": ["r²SCAN and HSE06 on the channel in our DFT code, 2 runs (3 to 12 atoms): 22 to 28 s each on 16 vCPUs (AMD EPYC, Intel Xeon).", "melt, quench and vibrations of the glass with PET-MAD, 6 runs (126 atoms): 2,773 to 2,915 s each on 4 vCPUs (AMD EPYC).", "r²SCAN relaxation of the glass in our DFT code, 6 runs (126 atoms): 111 to 414 s each on 16 vCPUs (AMD EPYC).", "levels of the glass in our DFT code, once with HSE06 and twice with dielectric-dependent PBE0, 6 runs (126 atoms): 285 to 457 s each on 16 vCPUs (AMD EPYC).", "melt and quench of the film with PET-MAD, 16 runs (148 atoms): 2,473 to 2,885 s each on 4 vCPUs (AMD EPYC).", "relaxation of the sheet on the film with PET-MAD and D3, 16 runs (184 atoms): 605 to 832 s each on 4 vCPUs (AMD EPYC).", "r²SCAN+rVV10 relaxation of the stack in our DFT code, 16 runs (184 atoms): 73 to 186 s each on 16 vCPUs (AMD EPYC, Intel Xeon)."]}